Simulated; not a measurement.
{"formula": "Pt2SnSe3", "space_group": "P-3m1", "property": "orbital make-up of the electronic states", "method": {"name": "r²SCAN, with Löwdin's projections of the states", "program": "our DFT code", "known_error": "In our tests on 61 crystals, our DFT code and VASP agreed within 0.05 eV on a centre and 1 point on a share nine times in ten, but another choice of orbitals often changes a share by 10 to 60% of itself, and typically moves a centre by 0.1 eV, or by 0.3 for an early metal's d and 0.7 for a metal's p."}, "notes": ["Our DFT code projects the states on free atoms' orbitals, made orthogonal by Löwdin's method, and our own script averages over energy, so counts and shares are approximate.", "A shell's centre is the mean energy of the middle 80% of its filled states, over all its element's atoms, and its marks are the means around their 10% and 90% points. Its count includes its share of the bonds, so a formally empty shell has one too.", "Energies are from the Fermi level, and states are counted down to −12 eV, or −17 for Sn 5s, Sn 5p and Se 4p. A shell may have gaps between its marks, so its centre is a mean and needn't be a level. Weight in a distant band can pull a mark far out, and the centre too.", "Densities of states are of both spins, and are converged to about 5%, except beside narrow peaks and in dips. Those at the Fermi level are averaged over about 0.1 eV, so beside a steep edge they take in its tail.", "The rest of the states lies in shells that aren't named, such as most elements' outer s, or in no orbital, as between the atoms. Most metals' empty p shells aren't projected on, so their neighbours' counts and shares take in part of that weight.", "These states are calculated without spin–orbit coupling, which would split Pt 5d, Se 4p and Sn 5p."], "values": {"filled_shells": {"Pt 5d": {"electrons_per_atom": 8.7, "centre_eV": -4.17, "lower_mark_eV": -6.3, "upper_mark_eV": -2.3}, "Sn 5s": {"electrons_per_atom": 1.8, "centre_eV": -7.09, "lower_mark_eV": -8.9, "upper_mark_eV": -1.9}, "Sn 5p": {"electrons_per_atom": 2.1, "centre_eV": -3.9, "lower_mark_eV": null, "upper_mark_eV": -0.4}, "Se 4p": {"electrons_per_atom": 4.3, "centre_eV": -4.37, "lower_mark_eV": -7.0, "upper_mark_eV": -1.7}}, "states_at_the_fermi_level_per_eV_per_atom": 0.49, "mean_states_per_eV_per_atom_in_ranges_from_the_fermi_level": {"−1.5 to 0 eV": 0.23, "−0.3 to 0 eV": 0.34, "0 to 0.3 eV": 0.56, "0 to 1.5 eV": 0.5}, "shares_at_the_fermi_level_percent": {"Se 4p": 32, "Sn 5p": 29, "Pt 5d": 28, "Sn 5s": 1, "the rest": 10}, "states_at_the_fermi_level_per_eV_per_atom_of_its_element": {"Pt 5d": 0.41, "Sn 5s": 0.038, "Sn 5p": 0.83, "Se 4p": 0.31}}, "structure": {"cell": {"a": 7.592, "c": 5.191}, "sites": [["Pt", "1a", 0, 0, 0], ["Pt", "3e", 0.5, 0, 0], ["Sn", "2d", "1/3", "2/3", 0.3341], ["Se", "6i", 0.1725, 0.8275, 0.7579]], "relaxed_in": "r²SCAN", "starting_structure": "a calculated one from the Alexandria database"}, "ground_state": {"method": "r²SCAN", "program": "our DFT code", "energy_above_hull_meV_per_atom": 121, "magnetic_order": "none"}, "notes_on_the_results": {"notes": ["Part of Sn 5p lies far down, among the s bands, which pull its lower mark down to −9.9 eV, so that isn't given as a value.", "Within 1.5 eV of the Fermi level the density of states, per eV and atom and averaged over about 0.1 eV, is highest (0.60) at +1.25 eV. Within 1.5 eV of the Fermi level it is lowest (0.048) at −0.60 eV."]}, "run_times": {"this_property": ["Our DFT code, r²SCAN single point with density of states (12 atoms, 252 k-points, 1,300-point k-mesh for the density of states): 39 s on 16 vCPUs (Intel Xeon)."]}}